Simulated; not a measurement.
{"formula": "NaAc2TaO6", "space_group": "P2_1/c", "property": "spin–orbit splittings at the band edges", "method": {"name": "r²SCAN with spin–orbit coupling", "program": "dft", "known_error": "In our tests on 11 semiconductors with no atom heavier than tellurium, r²SCAN's split-off energies were typically 5% under the measured ones (in Carrier and Wei, arXiv:cond-mat/0403409), while its gaps are usually too narrow, and its spin splittings have had only one test against measurement (Sakano et al., arXiv:1205.3005)."}, "notes": ["The bands, and so the gap, were made self-consistent with spin–orbit coupling, with no atom moved.", "The crystal has an inversion, which with time reversal keeps every level twofold, so no band's spins are split.", "Coordinates of k are in the reciprocal axes of the conventional cell.", "The remaining notes are on the crystal's structure and ground state.", "In a wide-gap oxide of Ti, V, Nb, Ta, Mo or W, the gap in r²SCAN is typically 0 to 15% below the measured edge of absorption, by our tests."], "structure": {"cell": {"a": 5.834, "b": 6.024, "c": 10.107, "beta": 124.97}, "sites": [["Na", "2a", 0, 0, 0], ["Ac", "4e", 0.2369, 0.0511, 0.7479], ["Ta", "2d", 0.5, 0, 0.5], ["O", "4e", 0.1772, 0.181, 0.4549], ["O", "4e", 0.2666, 0.726, 0.4437], ["O", "4e", 0.3672, 0.0374, 0.2707]], "relaxed_in": "r²SCAN", "starting_structure": "a guess, made by putting other elements into another crystal's structure, and relaxing or resizing it with learned potentials"}, "values": {"r²SCAN_gap_without_the_coupling_eV": 4.72, "r²SCAN_gap_with_the_coupling_eV": 4.67, "valence_top_at": "near k = (0.07, 0.5, −0.03)", "conduction_bottom_at": "Γ", "valence_spin_splitting_meV": 0, "valence_spin_splitting_coefficient_α_eV_Å": 0, "conduction_spin_splitting_meV": 0, "conduction_spin_splitting_coefficient_α_eV_Å": 0}, "ground_state": {"method": "r²SCAN", "program": "dft", "energy_above_hull_meV_per_atom": 0, "magnetic_order": "none"}, "notes_on_the_results": {"notes": ["Without the coupling, neither edge is a threefold level that lies clear of the other bands, so no split-off energy is given."]}, "run_times": {"this_property": ["r²SCAN+SOC single point with band energies (20 atoms, 36 k-points, with a search for the band edges over many further k-points): 13 min on 16 vCPUs (Intel Xeon)."]}}